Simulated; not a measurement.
{"material": "amorphous SiO₂/largely crystalline HfO₂ with an oxide layer of 75% La and 25% Nb", "family": "dipole layers between amorphous silica and largely crystalline hafnia", "design": {"dopant": "Nb", "codopant": "La", "share": 75}, "added_cations_1e14_per_cm2": {"La": 5.44, "Nb": 1.81}, "method": "Learned potentials made this structure. NEP89 quenched the two films, and PET-MAD relaxed them, and then, with every mass set to 25 u, melted the middle of the stack at 5000 K, held it at 3200 K for 4.5 ps, cooled it to 1400 K in 9 ps and then to 100 K, and relaxed it. r²SCAN at 500 eV (PAW, Γ point, dipole correction) then relaxed it for up to 12 steps, towards 0.12 eV/Å. Atoms tagged 0 stayed where the potentials put them, and those tagged 2 moved as one body. The undoped stacks' and crystalline oxides' values were calculated beforehand in the DFT code, with the same PAW files. A threshold shift is the vacuum step of a blank, which is the same stack with a layer of HfO₂, less this stack's.", "check_against_measurements": "This method missed its check: for six elements, differences between mean shifts were 0.32 V off, where 0.25 was allowed and predicting no change gives 0.44. That supports a large change's direction, and not its size. The other quantities are unchecked. No measured shift was compared for Nb.", "limits": "There is no silicon channel, gate metal or fixed charge, and the layer was put at the interface by hand. The potentials have no explicit long-range electrostatics. PET-MAD's energies favour large dipoles more than r²SCAN's do, so it probably exaggerates differences between layers. The slab's free faces can set its gap. The melt's height is fixed by an assumed volume for each oxide, which the added thickness mostly repeats.", "note": "This is one small glass. Its step scatters from glass to glass by 0.6 to 1.2 V, depending on the layer, so only the mean of many is a prediction. A state's shares are as the DFT code divides it among the atoms, and another division would give other shares.", "zero_of_the_shifts": "The blank only adds HfO₂ to HfO₂, which should shift nothing, yet its vacuum step lies 0.26 ± 0.05 V from that of the stack with no layer, for an unknown cause. So the zero of these shifts is unsure by about that much, and those from the blank were mostly more negative than the measured ones.", "threshold_shift_of_all_cells_V": {"mean": -0.548, "standard_error": 0.065, "cells": 128, "mean_from_the_stack_with_no_layer": -0.283}, "r2SCAN": {"vacuum_step_hafnia_less_silica_eV": -1.043, "slab_gap_eV": 3.772, "highest_filled_state_shares": {"Si": 0.01, "O": 0.95, "Hf": 0.02, "Nb": 0.0, "La": 0.01}, "lowest_empty_state_shares": {"Si": 0.0, "O": 0.33, "Hf": 0.06, "Nb": 0.57, "La": 0.05}, "threshold_shift_V": -0.789, "largest_force_left_eV_per_angstrom": 0.105, "dopants": {"La": {"effective_coordination_number": 5.76, "oxygen_bond_angstrom": 2.458, "share_of_its_oxygens_on_Si": 0.32, "share_of_its_oxygens_on_Hf": 0.68}, "Nb": {"effective_coordination_number": 4.8, "oxygen_bond_angstrom": 1.919, "share_of_its_oxygens_on_Si": 0.0, "share_of_its_oxygens_on_Hf": 0.7}}, "Si_O_Si_bridges": 43, "oxygens_on_one_Si": 10, "O_O_bonds": 0}, "structure_from_the_learned_potentials": {"cell_angstrom": [10.5, 10.5, 30.0], "elements": "Si O O O O Si O Si O O O O O O O O Si O O O O Si Si O Si Si Si Si O O O O O O O O O Si O O O Si Si O O O Si O Si Si Si Si O O Si O O O O O O O Si Si O O Si Si O Si O O Hf O O O Hf O O Hf O Hf Hf Hf O O O Hf Hf Hf O O O O O O O O O O O Hf O Hf Hf O O O Hf Hf O Hf O Hf O O O O O Hf Hf O O O O O Hf O O O O Hf Hf O Hf O O O O O O O Hf Hf O Nb O La O La O O O O La La Nb O La La O O O O O O", "tags": "1111100110011010000000000111011101111111110010011001101101101011000000012121111111212112121212121221222211211111112122222122211122122111222212221111111111111111111111", "positions_angstrom": [[2.599, 9.685, 11.203], [4.889, 4.332, 11.55], [8.493, 8.441, 12.941], [2.769, 8.032, 10.998], [3.978, 10.368, 10.63], [8.188, 0.898, 7.029], [1.486, 5.811, 5.38], [5.71, 1.244, 14.241], [8.815, 6.574, 10.978], [5.612, 6.841, 7.377], [10.018, 4.666, 8.64], [9.945, 4.137, 11.332], [9.786, 0.681, 19.038], [2.063, 1.444, 8.0], [8.842, 9.179, 10.478], [3.98, 1.221, 6.052], [5.26, 0.381, 6.622], [0.76, 6.857, 7.696], [5.217, 0.581, 8.223], [10.128, 4.132, 6.133], [8.543, 2.496, 7.356], [6.962, 6.324, 8.175], [1.515, 7.2, 6.29], [6.756, 0.891, 6.217], [4.861, 9.972, 9.331], [1.597, 6.914, 11.272], [10.032, 2.494, 11.079], [9.415, 1.814, 13.234], [9.312, 0.175, 6.055], [5.642, 6.87, 11.659], [7.344, 4.715, 11.834], [5.113, 5.335, 13.958], [3.102, 7.544, 6.503], [0.34, 7.898, 11.678], [2.61, 6.004, 15.337], [0.393, 1.978, 12.425], [6.274, 9.462, 9.945], [3.246, 2.337, 14.878], [1.48, 10.315, 10.207], [0.001, 1.823, 9.664], [6.408, 5.513, 9.488], [7.843, 9.763, 13.772], [1.259, 4.335, 6.094], [4.125, 8.691, 8.638], [1.422, 5.916, 9.999], [7.865, 5.227, 7.31], [2.407, 1.551, 6.37], [0.919, 4.16, 17.316], [8.852, 5.237, 11.922], [0.943, 5.465, 8.517], [9.067, 4.085, 7.389], [7.718, 9.17, 9.309], [8.619, 1.976, 11.774], [0.387, 9.993, 7.919], [9.248, 8.029, 11.511], [1.702, 1.961, 15.082], [1.448, 0.438, 5.674], [9.12, 0.292, 13.754], [0.54, 3.152, 20.043], [7.754, 7.709, 8.608], [2.028, 6.091, 12.588], [8.077, 10.421, 8.374], [6.054, 5.432, 11.086], [4.854, 3.98, 13.161], [0.643, 8.482, 5.737], [5.111, 9.277, 6.298], [0.287, 9.986, 6.296], [4.492, 8.036, 7.181], [2.027, 2.975, 5.636], [0.948, 0.635, 8.921], [1.867, 4.512, 7.597], [3.332, 3.432, 13.639], [8.54, 9.641, 23.081], [1.264, 9.876, 17.465], [4.66, 9.634, 24.567], [7.09, 4.627, 19.892], [0.237, 1.314, 20.605], [4.081, 0.985, 14.397], [5.819, 2.698, 13.524], [9.265, 4.489, 20.31], [9.802, 0.743, 16.267], [7.63, 0.772, 19.863], [0.706, 0.88, 24.178], [6.771, 5.525, 18.007], [7.425, 0.892, 22.798], [8.923, 4.892, 18.283], [0.9, 8.898, 20.453], [5.957, 0.887, 24.192], [8.818, 7.174, 15.069], [3.297, 6.125, 23.087], [3.579, 9.535, 20.932], [1.851, 9.627, 24.606], [4.364, 6.081, 20.733], [4.66, 6.129, 24.569], [3.596, 2.778, 20.892], [1.852, 6.124, 24.606], [4.868, 4.074, 18.587], [7.105, 6.141, 24.62], [1.855, 2.626, 24.605], [8.597, 6.265, 21.068], [4.71, 4.384, 22.604], [0.708, 7.878, 24.183], [4.706, 0.882, 22.606], [0.707, 4.377, 24.182], [5.032, 7.953, 20.366], [1.919, 7.125, 17.945], [4.663, 2.636, 24.561], [6.503, 0.1, 13.351], [5.656, 2.494, 17.305], [9.698, 7.887, 20.419], [7.948, 9.864, 18.045], [4.466, 0.905, 20.414], [4.026, 8.476, 18.635], [0.187, 6.003, 17.854], [9.953, 0.892, 22.594], [7.387, 1.906, 18.22], [9.957, 7.886, 22.599], [4.71, 7.877, 22.609], [9.91, 9.641, 24.552], [5.956, 4.387, 24.194], [8.543, 6.14, 23.087], [6.278, 1.239, 15.751], [7.428, 7.889, 22.801], [7.106, 2.638, 24.614], [7.102, 9.638, 24.611], [3.612, 8.576, 15.644], [5.293, 4.125, 20.575], [8.66, 9.624, 20.939], [2.179, 0.877, 22.79], [9.911, 6.135, 24.56], [6.009, 10.014, 20.089], [8.541, 2.641, 23.083], [3.296, 9.628, 23.088], [6.879, 3.998, 16.689], [2.23, 9.364, 19.152], [9.776, 7.914, 18.374], [9.954, 4.389, 22.598], [2.183, 7.876, 22.797], [7.427, 4.394, 22.803], [2.179, 4.377, 22.792], [8.771, 2.406, 20.919], [9.913, 2.637, 24.554], [5.958, 7.884, 24.196], [3.295, 2.629, 23.083], [7.444, 8.931, 15.086], [9.738, 9.804, 17.395], [2.074, 0.846, 19.74], [2.489, 3.042, 18.554], [6.1, 2.122, 20.575], [9.043, 2.92, 16.774], [10.046, 8.659, 15.685], [6.464, 7.34, 19.108], [3.88, 2.916, 16.238], [10.161, 5.922, 15.83], [6.138, 8.809, 17.197], [0.936, 4.62, 14.275], [3.317, 7.037, 16.668], [9.315, 5.774, 13.399], [1.464, 10.136, 14.907], [4.128, 7.203, 13.271], [4.398, 1.28, 18.429], [0.235, 5.906, 19.884], [2.35, 9.816, 12.782], [5.026, 6.44, 17.032], [7.623, 6.804, 16.578], [9.357, 2.939, 14.364]]}, "structure_after_r2SCAN": {"cell_angstrom": [10.5, 10.5, 30.0], "elements": "Si O O O O Si O Si O O O O O O O O Si O O O O Si Si O Si Si Si Si O O O O O O O O O Si O O O Si Si O O O Si O Si Si Si Si O O Si O O O O O O O Si Si O O Si Si O Si O O Hf O O O Hf O O Hf O Hf Hf Hf O O O Hf Hf Hf O O O O O O O O O O O Hf O Hf Hf O O O Hf Hf O Hf O Hf O O O O O Hf Hf O O O O O Hf O O O O Hf Hf O Hf O O O O O O O Hf Hf O Nb O La O La O O O O La La Nb O La La O O O O O O", "tags": "1111100110011010000000000111011101111111110010011001101101101011000000012121111111212112121212121221222211211111112122222122211122122111222212221111111111111111111111", "positions_angstrom": [[2.649, 9.624, 11.133], [5.097, 4.161, 11.467], [8.708, 8.175, 12.824], [2.907, 7.986, 10.898], [3.99, 10.402, 10.61], [8.188, 0.898, 7.029], [1.486, 5.811, 5.38], [6.004, 0.91, 14.002], [9.026, 6.424, 10.825], [5.612, 6.841, 7.377], [10.018, 4.666, 8.64], [10.149, 3.991, 11.224], [10.297, 0.151, 18.85], [2.063, 1.444, 8.0], [8.895, 9.098, 10.435], [3.98, 1.221, 6.052], [5.26, 0.381, 6.622], [0.76, 6.857, 7.696], [5.217, 0.581, 8.223], [10.128, 4.132, 6.133], [8.543, 2.496, 7.356], [6.962, 6.324, 8.175], [1.515, 7.2, 6.29], [6.756, 0.891, 6.217], [4.861, 9.972, 9.331], [1.763, 6.86, 11.208], [10.136, 2.37, 11.05], [9.646, 1.559, 13.172], [9.312, 0.175, 6.055], [5.919, 6.716, 11.638], [7.568, 4.532, 11.647], [5.513, 5.039, 13.865], [3.102, 7.544, 6.503], [0.492, 7.838, 11.531], [3.037, 5.636, 15.183], [0.578, 1.794, 12.301], [6.28, 9.452, 9.944], [3.606, 2.038, 14.732], [1.507, 10.281, 10.175], [-0.026, 1.776, 9.587], [6.438, 5.427, 9.418], [8.099, 9.467, 13.677], [1.259, 4.335, 6.094], [4.125, 8.691, 8.638], [1.532, 5.849, 9.962], [7.865, 5.227, 7.31], [2.407, 1.551, 6.37], [1.447, 3.749, 17.047], [9.058, 5.091, 11.773], [0.943, 5.465, 8.517], [9.067, 4.085, 7.389], [7.726, 9.166, 9.311], [8.764, 1.839, 11.79], [0.387, 9.993, 7.919], [9.401, 7.893, 11.361], [2.056, 1.726, 14.964], [1.448, 0.438, 5.674], [9.34, 0.037, 13.649], [1.035, 2.614, 19.723], [7.754, 7.709, 8.608], [2.187, 6.018, 12.513], [8.077, 10.421, 8.374], [6.24, 5.276, 11.02], [5.191, 3.712, 13.052], [0.643, 8.482, 5.737], [5.111, 9.277, 6.298], [0.287, 9.986, 6.296], [4.492, 8.036, 7.181], [2.027, 2.975, 5.636], [0.948, 0.635, 8.921], [1.867, 4.512, 7.597], [3.675, 3.178, 13.541], [9.131, 9.064, 22.854], [1.765, 9.354, 17.286], [5.25, 9.057, 24.34], [7.622, 4.055, 19.665], [0.789, 0.783, 20.377], [4.378, 0.674, 14.182], [6.122, 2.377, 13.302], [9.791, 3.954, 20.081], [10.358, 0.276, 16.122], [8.156, 0.214, 19.667], [1.296, 0.303, 23.951], [7.295, 5.046, 17.81], [8.016, 0.315, 22.571], [9.447, 4.447, 18.072], [1.421, 8.38, 20.258], [6.547, 0.31, 23.965], [9.172, 6.838, 14.9], [3.888, 5.548, 22.86], [4.114, 8.968, 20.705], [2.441, 9.05, 24.379], [4.844, 5.511, 20.547], [5.25, 5.552, 24.342], [4.14, 2.203, 20.678], [2.442, 5.548, 24.379], [5.329, 3.497, 18.42], [7.695, 5.564, 24.393], [2.445, 2.049, 24.378], [9.125, 5.706, 20.848], [5.3, 3.808, 22.377], [1.298, 7.301, 23.956], [5.296, 0.305, 22.379], [1.297, 3.801, 23.955], [5.536, 7.36, 20.18], [2.409, 6.681, 17.8], [5.253, 2.06, 24.334], [6.749, -0.282, 13.147], [6.158, 1.996, 17.109], [10.246, 7.323, 20.217], [8.456, 9.362, 17.874], [4.991, 0.337, 20.169], [4.534, 7.886, 18.428], [0.704, 5.532, 17.618], [10.543, 0.315, 22.367], [7.87, 1.345, 18.008], [10.547, 7.309, 22.372], [5.3, 7.3, 22.382], [10.5, 9.064, 24.325], [6.547, 3.81, 23.967], [9.133, 5.564, 22.86], [6.655, 0.861, 15.474], [8.018, 7.312, 22.574], [7.696, 2.062, 24.387], [7.693, 9.062, 24.384], [4.296, 8.06, 15.529], [5.837, 3.535, 20.359], [9.195, 9.056, 20.718], [2.769, 0.3, 22.563], [10.502, 5.558, 24.333], [6.533, 9.455, 19.827], [9.131, 2.065, 22.856], [3.886, 9.051, 22.862], [7.393, 3.494, 16.539], [2.741, 8.795, 18.947], [10.276, 7.434, 18.166], [10.545, 3.812, 22.371], [2.774, 7.299, 22.57], [8.018, 3.817, 22.576], [2.77, 3.8, 22.565], [9.328, 1.858, 20.707], [10.504, 2.06, 24.327], [6.549, 7.308, 23.969], [3.886, 2.052, 22.857], [7.799, 8.623, 15.005], [10.225, 9.284, 17.243], [2.603, 0.308, 19.513], [3.01, 2.532, 18.311], [6.633, 1.557, 20.36], [9.567, 2.419, 16.687], [10.445, 8.28, 15.493], [6.992, 6.805, 18.967], [4.334, 2.488, 16.092], [10.57, 5.603, 15.636], [6.565, 8.378, 17.096], [1.273, 4.301, 14.126], [3.85, 6.549, 16.556], [9.535, 5.543, 13.254], [1.795, 9.891, 14.854], [4.373, 6.908, 13.225], [4.932, 0.688, 18.181], [0.754, 5.401, 19.658], [2.41, 9.696, 12.704], [5.482, 5.819, 16.958], [8.021, 6.405, 16.41], [9.701, 2.639, 14.34]]}, "run_times": ["melt and quench of 2 cells with the learned potential PET-MAD, 64 runs (166 atoms): 2,450 to 6,468 s each on 4 vCPUs (AMD EPYC, Intel Xeon).", "r²SCAN relaxation, 128 runs (166 atoms): 124 to 1,191 s each on 16 vCPUs (AMD EPYC, Intel Xeon).", "HSE06 single point, 4 runs (166 atoms): 526 to 824 s each on 16 vCPUs (AMD EPYC, Intel Xeon)."]}